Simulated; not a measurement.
{"material": "LaCu2Si2", "structure_type": "space group I4/mmm", "space_group": "I4/mmm (139)", "method": "Plane-wave PAW DFT, on a perfect, fully ordered crystal. r²SCAN, PBEsol and RPBE each relaxed it at 0 K within its space group, and searched its primitive cell for a lower electronic or magnetic state. Each keeps its own lattice. The main method is r²SCAN, whose lattice and moments any further method takes, with no such search. Spin–orbit coupling is left out unless it's named. Each film or square line is a flawless single crystal at 295 K, with the bulk's bands, and with walls that are assumed to scatter every electron diffusely. Grain boundaries, liners, surface states and confinement are left out, so the narrowest widths only show that model's limit. It's solved in the relaxation-time approximation, in which each state takes the transport time of the nearest patch of the Fermi surface in the bulk's full Boltzmann solution for scattering by phonons. A mean is over 192 evenly spread orientations, as for long grains in series.", "lab_check": "This model passed its lab check on elemental metals' films. With diffuse faces the main method differed from 16 measured rises in resistivity of thin single-crystal films, of 6 elemental metals and nearly all from one laboratory, by 39% on average (12 too low), where our limit for passing is 50%, and gave about half of the one magnet's. It differed from 12 less certain values by a factor of 1.5 on average. An earlier study of this model missed a stricter limit on more films. Lines are unchecked. No compound has a firm check.", "conventional_cell_by_method": {"r²SCAN": {"a_A": 4.1509, "c_A": 9.8859}, "PBEsol": {"a_A": 4.1073, "c_A": 9.8252}, "RPBE": {"a_A": 4.1924, "c_A": 10.0475}}, "primitive_cell_in_r²SCAN": {"vectors_A": [[-2.0754, 2.0754, 4.943], [2.0754, -2.0754, 4.943], [2.0754, 2.0754, -4.943]], "fractional_sites": [["La", 0.0, 0.0, 0.0], ["Cu", 0.75, 0.25, 0.5], ["Cu", 0.25, 0.75, 0.5], ["Si", 0.3765, 0.3765, 0.0], ["Si", 0.6235, 0.6235, 0.0]]}, "largest_difference_from_a_fuller_solution_on_the_Cartesian_axes_at_5_to_20_nm_percent": {"r²SCAN": 0.5, "PBEsol": 0.5, "RPBE": 0.7, "r²SCAN with spin–orbit coupling": 1.1}, "widths_nm": [2, 3, 4, 5, 7, 10, 15, 20, 30, 50], "mean_resistivity_uohm_cm": {"r²SCAN": {"bulk": 12.8, "film": [45.0, 35.5, 30.3, 27.1, 23.3, 20.2, 17.7, 16.4, 15.2, 14.2], "line": [86.0, 62.0, 49.9, 42.5, 34.0, 27.6, 22.5, 20.0, 17.4, 15.5]}, "PBEsol": {"bulk": 11.9, "film": [43.5, 34.2, 29.2, 26.0, 22.3, 19.3, 16.8, 15.5, 14.3, 13.3], "line": [84.1, 60.5, 48.6, 41.3, 33.0, 26.6, 21.6, 19.1, 16.6, 14.6]}, "RPBE": {"bulk": 12.3, "film": [45.9, 36.0, 30.7, 27.3, 23.3, 20.1, 17.5, 16.2, 14.8, 13.8], "line": [89.4, 64.2, 51.4, 43.7, 34.7, 27.9, 22.6, 19.9, 17.2, 15.2]}, "r²SCAN with spin–orbit coupling": {"bulk": 12.8, "film": [45.0, 35.5, 30.4, 27.1, 23.3, 20.2, 17.7, 16.5, 15.2, 14.2], "line": [85.9, 62.0, 49.9, 42.5, 34.0, 27.6, 22.5, 20.0, 17.5, 15.5]}}, "least_and_most_of_the_orientations_tried_in_r²SCAN_uohm_cm": {"film": {"5 nm": [23.1, 33.1], "10 nm": [18.5, 23.4], "20 nm": [15.3, 18.1]}, "line": {"5 nm": [37.4, 49.7], "10 nm": [24.8, 31.0], "20 nm": [18.3, 21.6]}}, "by_top_face_in_r²SCAN_uohm_cm": {"(001), with the current along [100]": {"film": {"5 nm": 23.1, "10 nm": 18.6, "20 nm": 16.0}, "line": {"5 nm": 48.6, "10 nm": 30.5, "20 nm": 21.3}}, "(001), with the current at right angles to [100]": {"film": {"5 nm": 23.1, "10 nm": 18.6, "20 nm": 16.0}, "line": {"5 nm": 48.6, "10 nm": 30.5, "20 nm": 21.3}}, "(100), with the current along [010]": {"film": {"5 nm": 33.1, "10 nm": 23.4, "20 nm": 18.1}, "line": {"5 nm": 48.6, "10 nm": 30.5, "20 nm": 21.3}}, "(100), with the current at right angles to [010]": {"film": {"5 nm": 24.7, "10 nm": 18.6, "20 nm": 15.3}, "line": {"5 nm": 37.4, "10 nm": 24.9, "20 nm": 18.3}}, "(110), with the current along [1-11]": {"film": {"5 nm": 24.2, "10 nm": 18.6, "20 nm": 15.5}, "line": {"5 nm": 38.0, "10 nm": 25.5, "20 nm": 18.9}}, "(110), with the current at right angles to [1-11]": {"film": {"5 nm": 24.7, "10 nm": 19.0, "20 nm": 15.9}, "line": {"5 nm": 43.8, "10 nm": 28.2, "20 nm": 20.2}}, "(101), with the current along [010]": {"film": {"5 nm": 32.7, "10 nm": 23.2, "20 nm": 18.0}, "line": {"5 nm": 49.0, "10 nm": 30.8, "20 nm": 21.6}}, "(101), with the current at right angles to [010]": {"film": {"5 nm": 24.3, "10 nm": 18.7, "20 nm": 15.5}, "line": {"5 nm": 37.7, "10 nm": 25.1, "20 nm": 18.6}}, "(111), with the current along [1-10]": {"film": {"5 nm": 25.4, "10 nm": 19.4, "20 nm": 16.2}, "line": {"5 nm": 37.8, "10 nm": 25.5, "20 nm": 19.2}}, "(111), with the current at right angles to [1-10]": {"film": {"5 nm": 24.3, "10 nm": 18.6, "20 nm": 15.4}, "line": {"5 nm": 37.4, "10 nm": 24.9, "20 nm": 18.4}}}, "mean_resistivity_of_a_10_nm_line": {"range_across_methods_as_percent_of_their_mean": 4.9, "over_copper's_in_the_same_functional": {"r²SCAN": 3.4, "PBEsol": 3.31, "RPBE": 3.22, "r²SCAN with spin–orbit coupling": 3.4}}, "mean_resistivity_of_a_5_nm_line": {"range_across_methods_as_percent_of_their_mean": 5.5, "over_copper's_in_the_same_functional": {"r²SCAN": 2.93, "PBEsol": 2.88, "RPBE": 2.83, "r²SCAN with spin–orbit coupling": 2.93}}, "run_times": ["r²SCAN relaxation of the crystal, with a search for lower electronic states, in the DFT code (5 atoms): 200 s on 32 vCPUs (AMD EPYC).", "PBEsol relaxation of the crystal, with a search for lower electronic states, in the DFT code (5 atoms): 342 s on 32 vCPUs (AMD EPYC 9755).", "RPBE relaxation of the crystal, with a search for lower electronic states, in the DFT code (5 atoms): 275 s on 32 vCPUs (AMD EPYC 9755).", "r²SCAN phonons and phonon-limited resistivity, in the DFT code (5 atoms): 116 s on one H100.", "PBEsol phonons and phonon-limited resistivity, in the DFT code (5 atoms): 71 s on one H100.", "RPBE phonons and phonon-limited resistivity, in the DFT code (5 atoms): 79 s on one H100.", "r²SCAN with spin–orbit coupling phonons and phonon-limited resistivity, in the DFT code (5 atoms): 453 s on one H100."]}